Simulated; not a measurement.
{"series": "The ions of Hf(NMe2)3X, in the gas", "what_changes": "the ligand X", "about": "These values are gathered from the members' own records, and the series may have further members that aren't given here. A pair of members is compared in the methods that have both. The methods disagree on it if two put it in opposite orders, each by more than any stated margin, and it's otherwise too close to tell if one is within that margin. Signs are counted likewise. A percentage is null where the mean size is within the margin. Agreement between methods doesn't show that they're right.", "quantities": [{"quantity": "the vertical ionisation energy, in eV", "methods_and_checks": ["Single points in PySCF, in a triple-zeta basis with diffuse functions (quadruple zeta for CCSD(T)), on ωB97X-D3(BJ) structures, with a shared spin–orbit shift and, unless the value is vertical, zero-point energy. A member may never have been made. The check that follows covers only the members that are marked as within it. On 24 measured vertical ionisation energies of transition metals' compounds (d⁰ and d¹⁰ halides and oxides, metallocenes and two carbonyls), ωB97M-V is off by a mean of 0.22 eV (2.3%), which passes the limit of 5% that was set beforehand, as do its trends."], "members": [{"member": "HfCp(NMe2)3 (X = Cp)", "ωB97M-V": 7.19, "PBE0-D3(BJ)": 6.8, "r²SCAN-D4": 6.56, "B2GP-PLYP-D3(BJ)": 7.14}, {"member": "Hf(MeCp)(NMe2)3 (X = MeCp, methylcyclopentadienyl)", "ωB97M-V": 7.18, "PBE0-D3(BJ)": 6.77, "r²SCAN-D4": 6.52, "B2GP-PLYP-D3(BJ)": 7.12}, {"member": "Hf(EtCp)(NMe2)3 (X = EtCp, ethylcyclopentadienyl)", "ωB97M-V": 7.12, "PBE0-D3(BJ)": 6.74, "r²SCAN-D4": 6.5, "B2GP-PLYP-D3(BJ)": 7.06}, {"member": "Hf(allyl)(NMe2)3 (X = allyl, allyl)", "ωB97M-V": 7.27, "PBE0-D3(BJ)": 6.87, "r²SCAN-D4": 6.65, "B2GP-PLYP-D3(BJ)": 7.24}, {"member": "HfH(NMe2)3 (X = H)", "ωB97M-V": 8.1, "PBE0-D3(BJ)": 7.62, "r²SCAN-D4": 7.29, "B2GP-PLYP-D3(BJ)": 8.07}, {"member": "HfEt(NMe2)3 (X = Et)", "ωB97M-V": 7.92, "PBE0-D3(BJ)": 7.34, "r²SCAN-D4": 6.98, "B2GP-PLYP-D3(BJ)": 7.9}, {"member": "Hf(iPr)(NMe2)3 (X = iPr, isopropyl)", "ωB97M-V": 7.73, "PBE0-D3(BJ)": 7.2, "r²SCAN-D4": 6.85, "B2GP-PLYP-D3(BJ)": 7.57}, {"member": "Hf(CF3)(NMe2)3 (X = CF3, trifluoromethyl)", "ωB97M-V": 8.41, "PBE0-D3(BJ)": 7.91, "r²SCAN-D4": 7.54, "B2GP-PLYP-D3(BJ)": 8.39}, {"member": "Hf(vinyl)(NMe2)3 (X = vinyl, vinyl)", "ωB97M-V": 7.92, "PBE0-D3(BJ)": 7.46, "r²SCAN-D4": 7.1, "B2GP-PLYP-D3(BJ)": 7.89}, {"member": "Hf(SiH3)(NMe2)3 (X = SiH3, silyl)", "ωB97M-V": 8.22, "PBE0-D3(BJ)": 7.68, "r²SCAN-D4": 7.33, "B2GP-PLYP-D3(BJ)": 8.19}, {"member": "Hf(SiCl3)(NMe2)3 (X = SiCl3, trichlorosilyl)", "ωB97M-V": 8.46, "PBE0-D3(BJ)": 7.97, "r²SCAN-D4": 7.6, "B2GP-PLYP-D3(BJ)": 8.44}, {"member": "Hf(GeH3)(NMe2)3 (X = GeH3, germyl)", "ωB97M-V": 8.24, "PBE0-D3(BJ)": 7.71, "r²SCAN-D4": 7.37, "B2GP-PLYP-D3(BJ)": 8.22}, {"member": "HfF(NMe2)3 (X = F)", "ωB97M-V": 8.1, "PBE0-D3(BJ)": 7.65, "r²SCAN-D4": 7.32, "B2GP-PLYP-D3(BJ)": 8.08}, {"member": "HfCl(NMe2)3 (X = Cl)", "ωB97M-V": 8.18, "PBE0-D3(BJ)": 7.82, "r²SCAN-D4": 7.49, "B2GP-PLYP-D3(BJ)": 8.16}, {"member": "HfBr(NMe2)3 (X = Br)", "ωB97M-V": 8.18, "PBE0-D3(BJ)": 7.84, "r²SCAN-D4": 7.52, "B2GP-PLYP-D3(BJ)": 8.15}, {"member": "HfI(NMe2)3 (X = I)", "ωB97M-V": 8.11, "PBE0-D3(BJ)": 7.74, "r²SCAN-D4": 7.41, "B2GP-PLYP-D3(BJ)": 8.07}, {"member": "Hf(NH2)(NMe2)3 (X = NH2, amido)", "ωB97M-V": 7.64, "PBE0-D3(BJ)": 7.3, "r²SCAN-D4": 7.01, "B2GP-PLYP-D3(BJ)": 7.6}, {"member": "Hf(NHMe)(NMe2)3 (X = NHMe, methylamido)", "ωB97M-V": 7.53, "PBE0-D3(BJ)": 7.09, "r²SCAN-D4": 6.8, "B2GP-PLYP-D3(BJ)": 7.49}, {"member": "Hf(NMe2)4 (X = NMe2, dimethylamido)", "ωB97M-V": 7.58, "PBE0-D3(BJ)": 7.06, "r²SCAN-D4": 6.7, "B2GP-PLYP-D3(BJ)": 7.54}, {"member": "Hf(NMe2)3(NEtMe) (X = NEtMe, ethylmethylamido)", "ωB97M-V": 7.52, "PBE0-D3(BJ)": 7.06, "r²SCAN-D4": 6.77, "B2GP-PLYP-D3(BJ)": 7.47}, {"member": "Hf(NMe2)3(NSi2H6) (X = NSi2H6, disilylamido)", "ωB97M-V": 7.96, "PBE0-D3(BJ)": 7.52, "r²SCAN-D4": 7.19, "B2GP-PLYP-D3(BJ)": 7.92}, {"member": "Hf(NMe2)3(OH) (X = OH, hydroxo)", "ωB97M-V": 7.81, "PBE0-D3(BJ)": 7.38, "r²SCAN-D4": 7.06, "B2GP-PLYP-D3(BJ)": 7.79}, {"member": "Hf(NMe2)3(OMe) (X = OMe, methoxo)", "ωB97M-V": 7.76, "PBE0-D3(BJ)": 7.33, "r²SCAN-D4": 7.01, "B2GP-PLYP-D3(BJ)": 7.72}, {"member": "Hf(NMe2)3(OEt) (X = OEt, ethoxo)", "ωB97M-V": 7.71, "PBE0-D3(BJ)": 7.3, "r²SCAN-D4": 6.98, "B2GP-PLYP-D3(BJ)": 7.67}, {"member": "Hf(NMe2)3(OiPr) (X = OiPr, isopropoxo)", "ωB97M-V": 7.69, "PBE0-D3(BJ)": 7.28, "r²SCAN-D4": 6.96, "B2GP-PLYP-D3(BJ)": 7.65}, {"member": "Hf(NMe2)3(OSiH3) (X = OSiH3, siloxo)", "ωB97M-V": 7.98, "PBE0-D3(BJ)": 7.55, "r²SCAN-D4": 7.23, "B2GP-PLYP-D3(BJ)": 7.95}, {"member": "Hf(NMe2)3(SMe) (X = SMe, methanethiolato)", "ωB97M-V": 7.89, "PBE0-D3(BJ)": 7.42, "r²SCAN-D4": 7.12, "B2GP-PLYP-D3(BJ)": 7.86}, {"member": "Hf(NMe2)3(O2CH) (X = O2CH, formato)", "ωB97M-V": 7.74, "PBE0-D3(BJ)": 7.47, "r²SCAN-D4": 7.2, "B2GP-PLYP-D3(BJ)": 7.73}, {"member": "Hf(NMe2)3(OAc) (X = OAc, acetato)", "ωB97M-V": 7.62, "PBE0-D3(BJ)": 7.13, "r²SCAN-D4": 6.84, "B2GP-PLYP-D3(BJ)": 7.6}], "agreement": {"margin": 0.05, "all methods": {"on_each_member's_sign": {"agree": 29, "disagree": 0}, "on_each_pair's_order": {"agree": 340, "disagree": 10, "too_close_to_tell": 56}}, "PBE0-D3(BJ) against ωB97M-V": {"on_each_member's_sign": {"agree": 29, "disagree": 0}, "on_each_pair's_order": {"agree": 354, "disagree": 6, "too_close_to_tell": 46}, "mean_difference": -0.44, "mean_absolute_difference_as_percent_of_the_mean_size": 5.6, "mean_absolute_difference_in_changes_between_members_as_percent_of_their_mean_size": 19.2}, "r²SCAN-D4 against ωB97M-V": {"on_each_member's_sign": {"agree": 29, "disagree": 0}, "on_each_pair's_order": {"agree": 344, "disagree": 10, "too_close_to_tell": 52}, "mean_difference": -0.754, "mean_absolute_difference_as_percent_of_the_mean_size": 9.6, "mean_absolute_difference_in_changes_between_members_as_percent_of_their_mean_size": 27.4}, "B2GP-PLYP-D3(BJ) against ωB97M-V": {"on_each_member's_sign": {"agree": 29, "disagree": 0}, "on_each_pair's_order": {"agree": 371, "disagree": 0, "too_close_to_tell": 35}, "mean_difference": -0.0372, "mean_absolute_difference_as_percent_of_the_mean_size": 0.5, "mean_absolute_difference_in_changes_between_members_as_percent_of_their_mean_size": 5.3}}}, {"quantity": "the adiabatic ionisation energy, in eV", "methods_and_checks": ["Single points in PySCF, in a triple-zeta basis with diffuse functions (quadruple zeta for CCSD(T)), on ωB97X-D3(BJ) structures, with a shared spin–orbit shift and, unless the value is vertical, zero-point energy. A member may never have been made. Each ion has the lowest form that any start reached. Other isomers weren't searched for, and may lie lower. The check that follows covers only the members that are marked as within it. On 23 measured adiabatic ionisation energies of transition metals' compounds (small oxides, carbonyls, Cp compounds and three monofluorides), ωB97M-V is off by a mean of 0.22 eV (2.9%), which passes the limit of 5% that was set beforehand, as do its trends."], "members": [{"member": "HfCp(NMe2)3 (X = Cp)", "ωB97M-V": 6.76, "PBE0-D3(BJ)": 6.56, "r²SCAN-D4": 6.43, "B2GP-PLYP-D3(BJ)": 6.72}, {"member": "Hf(MeCp)(NMe2)3 (X = MeCp, methylcyclopentadienyl)", "ωB97M-V": 6.71, "PBE0-D3(BJ)": 6.5, "r²SCAN-D4": 6.37, "B2GP-PLYP-D3(BJ)": 6.66}, {"member": "Hf(EtCp)(NMe2)3 (X = EtCp, ethylcyclopentadienyl)", "ωB97M-V": 6.68, "PBE0-D3(BJ)": 6.47, "r²SCAN-D4": 6.35, "B2GP-PLYP-D3(BJ)": 6.63}, {"member": "Hf(allyl)(NMe2)3 (X = allyl, allyl)", "ωB97M-V": 6.69, "PBE0-D3(BJ)": 6.44, "r²SCAN-D4": 6.33, "B2GP-PLYP-D3(BJ)": 6.62}, {"member": "HfH(NMe2)3 (X = H)", "ωB97M-V": 7.41, "PBE0-D3(BJ)": 7.12, "r²SCAN-D4": 6.99, "B2GP-PLYP-D3(BJ)": 7.34}, {"member": "HfEt(NMe2)3 (X = Et)", "note": "HfEt(NMe2)3⁺ has 1 new Hf–C contact at a bonding distance (2.62 Å) and 1 new Hf–H contact at a bonding distance (2.27 Å). So this value isn't comparable with an intact ion's.", "ωB97M-V": 7.15, "PBE0-D3(BJ)": 6.89, "r²SCAN-D4": 6.73, "B2GP-PLYP-D3(BJ)": 7.09}, {"member": "Hf(iPr)(NMe2)3 (X = iPr, isopropyl)", "ωB97M-V": 6.95, "PBE0-D3(BJ)": 6.76, "r²SCAN-D4": 6.61, "B2GP-PLYP-D3(BJ)": 6.84}, {"member": "Hf(CF3)(NMe2)3 (X = CF3, trifluoromethyl)", "note": "Hf(CF3)(NMe2)3⁺ has 1 stretched or broken C–F bond (3.51 Å), 1 new Hf–F contact at a bonding distance (1.90 Å) and 1 new C–N contact at a bonding distance (1.49 Å). So this value isn't comparable with an intact ion's.", "ωB97M-V": 6.06, "PBE0-D3(BJ)": 5.92, "r²SCAN-D4": 5.76, "B2GP-PLYP-D3(BJ)": 6.05}, {"member": "Hf(vinyl)(NMe2)3 (X = vinyl, vinyl)", "ωB97M-V": 7.15, "PBE0-D3(BJ)": 6.94, "r²SCAN-D4": 6.78, "B2GP-PLYP-D3(BJ)": 7.12}, {"member": "Hf(SiH3)(NMe2)3 (X = SiH3, silyl)", "ωB97M-V": 7.54, "PBE0-D3(BJ)": 7.33, "r²SCAN-D4": 7.26, "B2GP-PLYP-D3(BJ)": 7.4}, {"member": "Hf(SiCl3)(NMe2)3 (X = SiCl3, trichlorosilyl)", "note": "Hf(SiCl3)(NMe2)3⁺ has 1 new Hf–Cl contact at a bonding distance (2.61 Å). So this value isn't comparable with an intact ion's.", "ωB97M-V": 7.41, "PBE0-D3(BJ)": 7.27, "r²SCAN-D4": 7.14, "B2GP-PLYP-D3(BJ)": 7.37}, {"member": "Hf(GeH3)(NMe2)3 (X = GeH3, germyl)", "ωB97M-V": 7.63, "PBE0-D3(BJ)": 7.35, "r²SCAN-D4": 7.24, "B2GP-PLYP-D3(BJ)": 7.44}, {"member": "HfF(NMe2)3 (X = F)", "ωB97M-V": 7.33, "PBE0-D3(BJ)": 7.07, "r²SCAN-D4": 6.92, "B2GP-PLYP-D3(BJ)": 7.27}, {"member": "HfCl(NMe2)3 (X = Cl)", "ωB97M-V": 7.47, "PBE0-D3(BJ)": 7.25, "r²SCAN-D4": 7.12, "B2GP-PLYP-D3(BJ)": 7.43}, {"member": "HfBr(NMe2)3 (X = Br)", "ωB97M-V": 7.5, "PBE0-D3(BJ)": 7.28, "r²SCAN-D4": 7.15, "B2GP-PLYP-D3(BJ)": 7.45}, {"member": "HfI(NMe2)3 (X = I)", "ωB97M-V": 7.53, "PBE0-D3(BJ)": 7.32, "r²SCAN-D4": 7.19, "B2GP-PLYP-D3(BJ)": 7.48}, {"member": "Hf(NH2)(NMe2)3 (X = NH2, amido)", "ωB97M-V": 7.01, "PBE0-D3(BJ)": 6.77, "r²SCAN-D4": 6.62, "B2GP-PLYP-D3(BJ)": 6.95}, {"member": "Hf(NHMe)(NMe2)3 (X = NHMe, methylamido)", "ωB97M-V": 6.96, "PBE0-D3(BJ)": 6.75, "r²SCAN-D4": 6.59, "B2GP-PLYP-D3(BJ)": 6.9}, {"member": "Hf(NMe2)4 (X = NMe2, dimethylamido)", "ωB97M-V": 6.95, "PBE0-D3(BJ)": 6.75, "r²SCAN-D4": 6.57, "B2GP-PLYP-D3(BJ)": 6.89}, {"member": "Hf(NMe2)3(NEtMe) (X = NEtMe, ethylmethylamido)", "ωB97M-V": 6.92, "PBE0-D3(BJ)": 6.71, "r²SCAN-D4": 6.56, "B2GP-PLYP-D3(BJ)": 6.86}, {"member": "Hf(NMe2)3(NSi2H6) (X = NSi2H6, disilylamido)", "note": "Hf(NMe2)3(NSi2H6)⁺ has 1 new Hf–H contact at a bonding distance (2.25 Å). So this value isn't comparable with an intact ion's.", "ωB97M-V": 7.17, "PBE0-D3(BJ)": 6.96, "r²SCAN-D4": 6.83, "B2GP-PLYP-D3(BJ)": 7.11}, {"member": "Hf(NMe2)3(OH) (X = OH, hydroxo)", "ωB97M-V": 7.09, "PBE0-D3(BJ)": 6.86, "r²SCAN-D4": 6.72, "B2GP-PLYP-D3(BJ)": 7.04}, {"member": "Hf(NMe2)3(OMe) (X = OMe, methoxo)", "ωB97M-V": 7.02, "PBE0-D3(BJ)": 6.8, "r²SCAN-D4": 6.64, "B2GP-PLYP-D3(BJ)": 6.97}, {"member": "Hf(NMe2)3(OEt) (X = OEt, ethoxo)", "ωB97M-V": 6.99, "PBE0-D3(BJ)": 6.78, "r²SCAN-D4": 6.62, "B2GP-PLYP-D3(BJ)": 6.93}, {"member": "Hf(NMe2)3(OiPr) (X = OiPr, isopropoxo)", "ωB97M-V": 6.98, "PBE0-D3(BJ)": 6.76, "r²SCAN-D4": 6.61, "B2GP-PLYP-D3(BJ)": 6.92}, {"member": "Hf(NMe2)3(OSiH3) (X = OSiH3, siloxo)", "ωB97M-V": 7.19, "PBE0-D3(BJ)": 6.95, "r²SCAN-D4": 6.81, "B2GP-PLYP-D3(BJ)": 7.13}, {"member": "Hf(NMe2)3(SMe) (X = SMe, methanethiolato)", "ωB97M-V": 7.25, "PBE0-D3(BJ)": 7.04, "r²SCAN-D4": 6.89, "B2GP-PLYP-D3(BJ)": 7.2}, {"member": "Hf(NMe2)3(O2CH) (X = O2CH, formato)", "ωB97M-V": 6.96, "PBE0-D3(BJ)": 6.76, "r²SCAN-D4": 6.65, "B2GP-PLYP-D3(BJ)": 6.93}, {"member": "Hf(NMe2)3(OAc) (X = OAc, acetato)", "ωB97M-V": 6.82, "PBE0-D3(BJ)": 6.59, "r²SCAN-D4": 6.47, "B2GP-PLYP-D3(BJ)": 6.78}], "agreement": {"margin": 0.05, "all methods": {"on_each_member's_sign": {"agree": 29, "disagree": 0}, "on_each_pair's_order": {"agree": 344, "disagree": 1, "too_close_to_tell": 61}}, "PBE0-D3(BJ) against ωB97M-V": {"on_each_member's_sign": {"agree": 29, "disagree": 0}, "on_each_pair's_order": {"agree": 349, "disagree": 0, "too_close_to_tell": 57}, "mean_difference": -0.218, "mean_absolute_difference_as_percent_of_the_mean_size": 3.1, "mean_absolute_difference_in_changes_between_members_as_percent_of_their_mean_size": 9.2}, "r²SCAN-D4 against ωB97M-V": {"on_each_member's_sign": {"agree": 29, "disagree": 0}, "on_each_pair's_order": {"agree": 351, "disagree": 0, "too_close_to_tell": 55}, "mean_difference": -0.356, "mean_absolute_difference_as_percent_of_the_mean_size": 5.0, "mean_absolute_difference_in_changes_between_members_as_percent_of_their_mean_size": 10.9}, "B2GP-PLYP-D3(BJ) against ωB97M-V": {"on_each_member's_sign": {"agree": 29, "disagree": 0}, "on_each_pair's_order": {"agree": 356, "disagree": 0, "too_close_to_tell": 50}, "mean_difference": -0.0607, "mean_absolute_difference_as_percent_of_the_mean_size": 0.9, "mean_absolute_difference_in_changes_between_members_as_percent_of_their_mean_size": 8.1}}}, {"quantity": "the adiabatic electron affinity, in eV", "methods_and_checks": ["Single points in PySCF, in a triple-zeta basis with diffuse functions (quadruple zeta for CCSD(T)), on ωB97X-D3(BJ) structures, with a shared spin–orbit shift and, unless the value is vertical, zero-point energy. A member may never have been made. Each ion has the lowest form that any start reached. Other isomers weren't searched for, and may lie lower. The check that follows covers only the members that are marked as within it. On 36 measured adiabatic electron affinities of transition metals' compounds (mostly oxides and carbonyls, with only two halides), ωB97M-V is off by a mean of 0.20 eV (9.8%), which passes the limit of 12% that was set beforehand, as do its trends."], "members": [{"member": "HfCp(NMe2)3 (X = Cp)", "note": "The lowest form found of HfCp(NMe2)3⁻ doesn't hold its electron in ωB97M-V."}, {"member": "Hf(MeCp)(NMe2)3 (X = MeCp, methylcyclopentadienyl)", "note": "The lowest form found of Hf(MeCp)(NMe2)3⁻ doesn't hold its electron in ωB97M-V."}, {"member": "Hf(EtCp)(NMe2)3 (X = EtCp, ethylcyclopentadienyl)", "note": "The lowest form found of Hf(EtCp)(NMe2)3⁻ doesn't hold its electron in ωB97M-V."}, {"member": "Hf(allyl)(NMe2)3 (X = allyl, allyl)", "ωB97M-V": 0.1, "PBE0-D3(BJ)": 0.13, "r²SCAN-D4": 0.14, "B2GP-PLYP-D3(BJ)": -0.01}, {"member": "HfH(NMe2)3 (X = H)", "note": "In ωB97M-V the anion lies above the neutral and a free electron, so it's at best metastable. HfH(NMe2)3⁻ holds its electron so weakly that more diffuse functions might bind it markedly more.", "ωB97M-V": -0.69, "PBE0-D3(BJ)": -0.59, "r²SCAN-D4": -0.52, "B2GP-PLYP-D3(BJ)": -0.7}, {"member": "HfEt(NMe2)3 (X = Et)", "note": "In ωB97M-V the anion lies above the neutral and a free electron, so it's at best metastable.", "ωB97M-V": -0.71, "PBE0-D3(BJ)": -0.62, "r²SCAN-D4": -0.53, "B2GP-PLYP-D3(BJ)": -0.7}, {"member": "Hf(iPr)(NMe2)3 (X = iPr, isopropyl)", "note": "In ωB97M-V the anion lies above the neutral and a free electron, so it's at best metastable.", "ωB97M-V": -0.69, "PBE0-D3(BJ)": -0.56, "r²SCAN-D4": -0.48, "B2GP-PLYP-D3(BJ)": -0.7}, {"member": "Hf(CF3)(NMe2)3 (X = CF3, trifluoromethyl)", "note": "In ωB97M-V the anion lies above the neutral and a free electron, so it's at best metastable.", "ωB97M-V": -0.19, "PBE0-D3(BJ)": -0.18, "r²SCAN-D4": -0.12, "B2GP-PLYP-D3(BJ)": -0.26}, {"member": "Hf(vinyl)(NMe2)3 (X = vinyl, vinyl)", "note": "In ωB97M-V the anion lies above the neutral and a free electron, so it's at best metastable.", "ωB97M-V": -0.39, "PBE0-D3(BJ)": -0.25, "r²SCAN-D4": -0.15, "B2GP-PLYP-D3(BJ)": -0.44}, {"member": "Hf(SiH3)(NMe2)3 (X = SiH3, silyl)", "note": "In ωB97M-V the anion lies above the neutral and a free electron, so it's at best metastable.", "ωB97M-V": -0.22, "PBE0-D3(BJ)": -0.18, "r²SCAN-D4": -0.14, "B2GP-PLYP-D3(BJ)": -0.35}, {"member": "Hf(SiCl3)(NMe2)3 (X = SiCl3, trichlorosilyl)", "ωB97M-V": 0.46, "PBE0-D3(BJ)": 0.51, "r²SCAN-D4": 0.54, "B2GP-PLYP-D3(BJ)": 0.35}, {"member": "Hf(GeH3)(NMe2)3 (X = GeH3, germyl)", "note": "In ωB97M-V the anion lies above the neutral and a free electron, so it's at best metastable.", "ωB97M-V": -0.22, "PBE0-D3(BJ)": -0.14, "r²SCAN-D4": -0.09, "B2GP-PLYP-D3(BJ)": -0.3}, {"member": "HfF(NMe2)3 (X = F)", "note": "In ωB97M-V the anion lies above the neutral and a free electron, so it's at best metastable.", "ωB97M-V": -0.59, "PBE0-D3(BJ)": -0.56, "r²SCAN-D4": -0.5, "B2GP-PLYP-D3(BJ)": -0.62}, {"member": "HfCl(NMe2)3 (X = Cl)", "note": "In ωB97M-V the anion lies above the neutral and a free electron, so it's at best metastable.", "ωB97M-V": -0.43, "PBE0-D3(BJ)": -0.4, "r²SCAN-D4": -0.34, "B2GP-PLYP-D3(BJ)": -0.5}, {"member": "HfBr(NMe2)3 (X = Br)", "note": "In ωB97M-V the anion lies above the neutral and a free electron, so it's at best metastable.", "ωB97M-V": -0.36, "PBE0-D3(BJ)": -0.32, "r²SCAN-D4": -0.27, "B2GP-PLYP-D3(BJ)": -0.44}, {"member": "HfI(NMe2)3 (X = I)", "note": "In ωB97M-V the anion lies above the neutral and a free electron, so it's at best metastable.", "ωB97M-V": -0.22, "PBE0-D3(BJ)": -0.19, "r²SCAN-D4": -0.14, "B2GP-PLYP-D3(BJ)": -0.33}, {"member": "Hf(NH2)(NMe2)3 (X = NH2, amido)", "note": "In ωB97M-V the anion lies above the neutral and a free electron, so it's at best metastable.", "ωB97M-V": -0.77, "PBE0-D3(BJ)": -0.68, "r²SCAN-D4": -0.6, "B2GP-PLYP-D3(BJ)": -0.75}, {"member": "Hf(NHMe)(NMe2)3 (X = NHMe, methylamido)", "note": "In ωB97M-V the anion lies above the neutral and a free electron, so it's at best metastable.", "ωB97M-V": -0.74, "PBE0-D3(BJ)": -0.67, "r²SCAN-D4": -0.57, "B2GP-PLYP-D3(BJ)": -0.72}, {"member": "Hf(NMe2)4 (X = NMe2, dimethylamido)", "note": "In ωB97M-V the anion lies above the neutral and a free electron, so it's at best metastable.", "ωB97M-V": -0.72, "PBE0-D3(BJ)": -0.66, "r²SCAN-D4": -0.55, "B2GP-PLYP-D3(BJ)": -0.73}, {"member": "Hf(NMe2)3(NEtMe) (X = NEtMe, ethylmethylamido)", "note": "In ωB97M-V the anion lies above the neutral and a free electron, so it's at best metastable.", "ωB97M-V": -0.72, "PBE0-D3(BJ)": -0.66, "r²SCAN-D4": -0.56, "B2GP-PLYP-D3(BJ)": -0.75}, {"member": "Hf(NMe2)3(NSi2H6) (X = NSi2H6, disilylamido)", "note": "In ωB97M-V the anion lies above the neutral and a free electron, so it's at best metastable.", "ωB97M-V": -0.32, "PBE0-D3(BJ)": -0.25, "r²SCAN-D4": -0.17, "B2GP-PLYP-D3(BJ)": -0.4}, {"member": "Hf(NMe2)3(OH) (X = OH, hydroxo)", "note": "In ωB97M-V the anion lies above the neutral and a free electron, so it's at best metastable. Hf(NMe2)3(OH)⁻ holds its electron so weakly that more diffuse functions might bind it markedly more.", "ωB97M-V": -0.69, "PBE0-D3(BJ)": -0.54, "r²SCAN-D4": -0.48, "B2GP-PLYP-D3(BJ)": -0.64}, {"member": "Hf(NMe2)3(OMe) (X = OMe, methoxo)", "note": "No form of Hf(NMe2)3(OMe)⁻ was found that holds its electron and lies less than 1 eV above Hf(NMe2)3(OMe), in ωB97X-D3(BJ) and without zero-point energy."}, {"member": "Hf(NMe2)3(OEt) (X = OEt, ethoxo)", "note": "The lowest form found of Hf(NMe2)3(OEt)⁻ doesn't hold its electron in ωB97M-V."}, {"member": "Hf(NMe2)3(OiPr) (X = OiPr, isopropoxo)", "note": "In ωB97M-V the anion lies above the neutral and a free electron, so it's at best metastable.", "ωB97M-V": -0.68, "PBE0-D3(BJ)": -0.59, "r²SCAN-D4": -0.51, "B2GP-PLYP-D3(BJ)": -0.68}, {"member": "Hf(NMe2)3(OSiH3) (X = OSiH3, siloxo)", "note": "In ωB97M-V the anion lies above the neutral and a free electron, so it's at best metastable.", "ωB97M-V": -0.58, "PBE0-D3(BJ)": -0.54, "r²SCAN-D4": -0.45, "B2GP-PLYP-D3(BJ)": -0.62}, {"member": "Hf(NMe2)3(SMe) (X = SMe, methanethiolato)", "note": "In ωB97M-V the anion lies above the neutral and a free electron, so it's at best metastable.", "ωB97M-V": -0.39, "PBE0-D3(BJ)": -0.31, "r²SCAN-D4": -0.25, "B2GP-PLYP-D3(BJ)": -0.43}, {"member": "Hf(NMe2)3(O2CH) (X = O2CH, formato)", "note": "In ωB97M-V the anion lies above the neutral and a free electron, so it's at best metastable.", "ωB97M-V": -0.15, "PBE0-D3(BJ)": -0.1, "r²SCAN-D4": 0.0, "B2GP-PLYP-D3(BJ)": -0.2}, {"member": "Hf(NMe2)3(OAc) (X = OAc, acetato)", "note": "In ωB97M-V the anion lies above the neutral and a free electron, so it's at best metastable.", "ωB97M-V": -0.23, "PBE0-D3(BJ)": -0.17, "r²SCAN-D4": -0.06, "B2GP-PLYP-D3(BJ)": -0.25}], "agreement": {"margin": 0.05, "all methods": {"on_each_member's_sign": {"agree": 22, "disagree": 0, "too_close_to_tell": 2}, "on_each_pair's_order": {"agree": 204, "disagree": 0, "too_close_to_tell": 72}}, "PBE0-D3(BJ) against ωB97M-V": {"on_each_member's_sign": {"agree": 24, "disagree": 0}, "on_each_pair's_order": {"agree": 218, "disagree": 0, "too_close_to_tell": 58}, "mean_difference": 0.0675, "mean_absolute_difference_as_percent_of_the_mean_size": 14.4, "mean_absolute_difference_in_changes_between_members_as_percent_of_their_mean_size": 12.3}, "r²SCAN-D4 against ωB97M-V": {"on_each_member's_sign": {"agree": 23, "disagree": 0, "too_close_to_tell": 1}, "on_each_pair's_order": {"agree": 213, "disagree": 0, "too_close_to_tell": 63}, "mean_difference": 0.139, "mean_absolute_difference_as_percent_of_the_mean_size": 29.7, "mean_absolute_difference_in_changes_between_members_as_percent_of_their_mean_size": 17.5}, "B2GP-PLYP-D3(BJ) against ωB97M-V": {"on_each_member's_sign": {"agree": 23, "disagree": 0, "too_close_to_tell": 1}, "on_each_pair's_order": {"agree": 218, "disagree": 0, "too_close_to_tell": 58}, "mean_difference": -0.0429, "mean_absolute_difference_as_percent_of_the_mean_size": 10.9, "mean_absolute_difference_in_changes_between_members_as_percent_of_their_mean_size": 16.5}}}, {"quantity": "the peak of the total cross section for ionisation by electrons, in Å²", "methods_and_checks": ["The binary-encounter-Bethe (BEB) model, on PySCF's Hartree–Fock orbitals with its threshold moved to DFT's ionisation energy, or on G₀W₀'s levels from ωB97X-D3(BJ). Both have core potentials beyond Ne. On 1 measured peak cross section of a transition metal's compound, BEB on Hartree–Fock's levels is off by 0.30 Å² (2.0%), but that is too few to judge."], "members": [{"member": "HfCp(NMe2)3 (X = Cp)", "BEB on Hartree–Fock's levels": 38.2, "BEB on G₀W₀'s levels": 44.2}, {"member": "Hf(MeCp)(NMe2)3 (X = MeCp, methylcyclopentadienyl)", "BEB on Hartree–Fock's levels": 40.8, "BEB on G₀W₀'s levels": 47.3}, {"member": "Hf(EtCp)(NMe2)3 (X = EtCp, ethylcyclopentadienyl)", "BEB on Hartree–Fock's levels": 43.3, "BEB on G₀W₀'s levels": 50.3}, {"member": "Hf(allyl)(NMe2)3 (X = allyl, allyl)", "BEB on Hartree–Fock's levels": 35.1, "BEB on G₀W₀'s levels": 40.6}, {"member": "HfH(NMe2)3 (X = H)", "BEB on Hartree–Fock's levels": 28.1, "BEB on G₀W₀'s levels": 31.7}, {"member": "HfEt(NMe2)3 (X = Et)", "BEB on Hartree–Fock's levels": 33.1, "BEB on G₀W₀'s levels": 38.2}, {"member": "Hf(iPr)(NMe2)3 (X = iPr, isopropyl)", "BEB on Hartree–Fock's levels": 35.7, "BEB on G₀W₀'s levels": 41.3}, {"member": "Hf(CF3)(NMe2)3 (X = CF3, trifluoromethyl)", "BEB on Hartree–Fock's levels": 30.5, "BEB on G₀W₀'s levels": 35.0}, {"member": "Hf(vinyl)(NMe2)3 (X = vinyl, vinyl)", "BEB on Hartree–Fock's levels": 32.8, "BEB on G₀W₀'s levels": 37.2}, {"member": "Hf(SiH3)(NMe2)3 (X = SiH3, silyl)", "BEB on Hartree–Fock's levels": 31.5, "BEB on G₀W₀'s levels": 36.2}, {"member": "Hf(SiCl3)(NMe2)3 (X = SiCl3, trichlorosilyl)", "BEB on Hartree–Fock's levels": 38.8, "BEB on G₀W₀'s levels": 44.4}, {"member": "Hf(GeH3)(NMe2)3 (X = GeH3, germyl)", "BEB on Hartree–Fock's levels": 32.7, "BEB on G₀W₀'s levels": 36.3}, {"member": "HfF(NMe2)3 (X = F)", "BEB on Hartree–Fock's levels": 27.9, "BEB on G₀W₀'s levels": 31.6}, {"member": "HfCl(NMe2)3 (X = Cl)", "BEB on Hartree–Fock's levels": 30.8, "BEB on G₀W₀'s levels": 34.4}, {"member": "HfBr(NMe2)3 (X = Br)", "BEB on Hartree–Fock's levels": 31.7, "BEB on G₀W₀'s levels": 35.3}, {"member": "HfI(NMe2)3 (X = I)", "BEB on Hartree–Fock's levels": 32.4, "BEB on G₀W₀'s levels": 36.5}, {"member": "Hf(NH2)(NMe2)3 (X = NH2, amido)", "BEB on Hartree–Fock's levels": 30.2, "BEB on G₀W₀'s levels": 34.8}, {"member": "Hf(NHMe)(NMe2)3 (X = NHMe, methylamido)", "BEB on Hartree–Fock's levels": 32.8, "BEB on G₀W₀'s levels": 37.9}, {"member": "Hf(NMe2)4 (X = NMe2, dimethylamido)", "BEB on Hartree–Fock's levels": 35.7, "BEB on G₀W₀'s levels": 40.8}, {"member": "Hf(NMe2)3(NEtMe) (X = NEtMe, ethylmethylamido)", "BEB on Hartree–Fock's levels": 38.3, "BEB on G₀W₀'s levels": 43.8}, {"member": "Hf(NMe2)3(NSi2H6) (X = NSi2H6, disilylamido)", "BEB on Hartree–Fock's levels": 36.5, "BEB on G₀W₀'s levels": 42.0}, {"member": "Hf(NMe2)3(OH) (X = OH, hydroxo)", "BEB on Hartree–Fock's levels": 29.7, "BEB on G₀W₀'s levels": 33.7}, {"member": "Hf(NMe2)3(OMe) (X = OMe, methoxo)", "BEB on Hartree–Fock's levels": 32.2, "BEB on G₀W₀'s levels": 36.6}, {"member": "Hf(NMe2)3(OEt) (X = OEt, ethoxo)", "BEB on Hartree–Fock's levels": 34.1, "BEB on G₀W₀'s levels": 39.4}, {"member": "Hf(NMe2)3(OiPr) (X = OiPr, isopropoxo)", "BEB on Hartree–Fock's levels": 36.6, "BEB on G₀W₀'s levels": 42.4}, {"member": "Hf(NMe2)3(OSiH3) (X = OSiH3, siloxo)", "BEB on Hartree–Fock's levels": 32.6, "BEB on G₀W₀'s levels": 36.9}, {"member": "Hf(NMe2)3(SMe) (X = SMe, methanethiolato)", "BEB on Hartree–Fock's levels": 33.8, "BEB on G₀W₀'s levels": 39.0}, {"member": "Hf(NMe2)3(O2CH) (X = O2CH, formato)", "BEB on Hartree–Fock's levels": 31.3, "BEB on G₀W₀'s levels": 36.2}, {"member": "Hf(NMe2)3(OAc) (X = OAc, acetato)", "BEB on Hartree–Fock's levels": 33.8, "BEB on G₀W₀'s levels": 39.3}], "agreement": {"BEB on G₀W₀'s levels against BEB on Hartree–Fock's levels": {"on_each_member's_sign": {"agree": 29, "disagree": 0}, "on_each_pair's_order": {"agree": 393, "disagree": 9, "too_close_to_tell": 4}, "mean_difference": 4.91, "mean_absolute_difference_as_percent_of_the_mean_size": 14.5, "mean_absolute_difference_in_changes_between_members_as_percent_of_their_mean_size": 25.2}}}, {"quantity": "the mean static electronic polarisability, in Å³", "methods_and_checks": ["ωB97M-V without its VV10 term, in PySCF, with all electrons in x2c-TZVPPall and diffuse functions. The polarisability is the electronic part alone, from the dipole in small static fields. The check that follows covers only the members that are marked as within it. On 16 measured polarisabilities (of hydrides, halides, three metallocenes and OsO4), ωB97M-V is off by a mean of 0.31 Å³ (3.6%), which passes the limit of 6% that was set beforehand, as do its trends."], "members": [{"member": "HfCp(NMe2)3 (X = Cp)", "ωB97M-V": 29.2}, {"member": "Hf(MeCp)(NMe2)3 (X = MeCp, methylcyclopentadienyl)", "ωB97M-V": 31.1}, {"member": "Hf(EtCp)(NMe2)3 (X = EtCp, ethylcyclopentadienyl)", "ωB97M-V": 32.7}, {"member": "Hf(allyl)(NMe2)3 (X = allyl, allyl)", "ωB97M-V": 27.5}, {"member": "HfH(NMe2)3 (X = H)", "ωB97M-V": 22.4}, {"member": "HfEt(NMe2)3 (X = Et)", "ωB97M-V": 25.8}, {"member": "Hf(iPr)(NMe2)3 (X = iPr, isopropyl)", "ωB97M-V": 27.7}, {"member": "Hf(CF3)(NMe2)3 (X = CF3, trifluoromethyl)", "ωB97M-V": 24.0}, {"member": "Hf(vinyl)(NMe2)3 (X = vinyl, vinyl)", "ωB97M-V": 25.8}, {"member": "Hf(SiH3)(NMe2)3 (X = SiH3, silyl)", "ωB97M-V": 27.2}, {"member": "Hf(SiCl3)(NMe2)3 (X = SiCl3, trichlorosilyl)", "ωB97M-V": 32.0}, {"member": "Hf(GeH3)(NMe2)3 (X = GeH3, germyl)", "ωB97M-V": 27.7}, {"member": "HfF(NMe2)3 (X = F)", "ωB97M-V": 21.7}, {"member": "HfCl(NMe2)3 (X = Cl)", "ωB97M-V": 23.9}, {"member": "HfBr(NMe2)3 (X = Br)", "ωB97M-V": 25.1}, {"member": "HfI(NMe2)3 (X = I)", "ωB97M-V": 27.2}, {"member": "Hf(NH2)(NMe2)3 (X = NH2, amido)", "ωB97M-V": 23.5}, {"member": "Hf(NHMe)(NMe2)3 (X = NHMe, methylamido)", "ωB97M-V": 25.3}, {"member": "Hf(NMe2)4 (X = NMe2, dimethylamido)", "ωB97M-V": 27.3}, {"member": "Hf(NMe2)3(NEtMe) (X = NEtMe, ethylmethylamido)", "ωB97M-V": 29.0}, {"member": "Hf(NMe2)3(NSi2H6) (X = NSi2H6, disilylamido)", "ωB97M-V": 30.4}, {"member": "Hf(NMe2)3(OH) (X = OH, hydroxo)", "ωB97M-V": 22.6}, {"member": "Hf(NMe2)3(OMe) (X = OMe, methoxo)", "ωB97M-V": 24.7}, {"member": "Hf(NMe2)3(OEt) (X = OEt, ethoxo)", "ωB97M-V": 26.4}, {"member": "Hf(NMe2)3(OiPr) (X = OiPr, isopropoxo)", "ωB97M-V": 28.2}, {"member": "Hf(NMe2)3(OSiH3) (X = OSiH3, siloxo)", "ωB97M-V": 26.3}, {"member": "Hf(NMe2)3(SMe) (X = SMe, methanethiolato)", "ωB97M-V": 27.1}, {"member": "Hf(NMe2)3(O2CH) (X = O2CH, formato)", "ωB97M-V": 24.2}, {"member": "Hf(NMe2)3(OAc) (X = OAc, acetato)", "ωB97M-V": 26.1}]}]}